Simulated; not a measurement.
{"formula": "Sc6Ru5In", "space_group": "Immm", "property": "Mössbauer parameters", "of": {"nucleus": "99Ru"}, "method": {"name": "r²SCAN", "program": "dft", "known_error": "In our tests its isomer shifts missed 11 measured ones by 0.06 mm/s on average, of a range of 1.9."}, "notes": ["The parameters are for atoms at rest. Velocities are for the γ ray of 89.4 keV. The coupling is eQVzz, for the excited level's tabulated quadrupole moment Q of +231 mb (Stone, IAEA, INDC(NDS)-0833, 2021). A site's number counts its element's sites in the structure's order.", "The isomer shift is against Ru metal, from the density at the nucleus by a straight line that is fitted to the measured shifts of 11 sites. Four of those are complex ions, which we calculated in salts of our own choice. We haven't compared this nucleus's calculated couplings with measured ones.", "Spin–orbit coupling is left out, which can move the gradients at and beside In. In our tests it moved some heavy elements' by next to nothing, and Bi's in Bi₂Se₃ by over half.", "Where the asymmetry is near 1, the signs and Vzz's axis say little."], "structure": {"cell": {"a": 4.581, "b": 6.565, "c": 13.656}, "sites": [["Sc", "4g", 0, 0.2272, 0], ["Sc", "8l", 0, 0.2616, 0.3257], ["Ru", "2b", 0, 0.5, 0.5], ["Ru", "4i", 0, 0, 0.1679], ["Ru", "4j", 0.5, 0, 0.3385], ["In", "2c", 0.5, 0.5, 0]], "relaxed_in": "r²SCAN", "starting_structure": "a calculated one from the Alexandria database"}, "values": {"sites": {"Ru1": {"isomer_shift_mm_per_s": -0.09, "quadrupole_coupling_mm_per_s": 0.6, "Vzz_1e21_V_per_m2": 7.73, "asymmetry": 0.6, "Vzz_axis": "along b"}, "Ru2": {"isomer_shift_mm_per_s": -0.14, "quadrupole_coupling_mm_per_s": -0.08, "Vzz_1e21_V_per_m2": -1.07, "asymmetry": 0.41, "Vzz_axis": "along a"}, "Ru3": {"isomer_shift_mm_per_s": -0.15, "quadrupole_coupling_mm_per_s": 0.19, "Vzz_1e21_V_per_m2": 2.4, "asymmetry": 0.91, "Vzz_axis": "along c"}}, "mean_isomer_shift_mm_per_s": -0.13}, "ground_state": {"method": "r²SCAN", "program": "dft", "energy_above_hull_meV_per_atom": 0, "magnetic_order": "none"}, "notes_on_the_results": {"notes": ["At Ru2, a coarser mesh of k-points changes the quadrupole coupling by 0.01 mm/s.", "At Ru3, a coarser mesh of k-points changes the quadrupole coupling by 0.01 mm/s.", "By Löwdin's projections, Ru1's d orbitals hold 7.58 electrons, and dxy + dx²−y² − (dxz + dyz)/2 − dz² is +0.03, with z along the axis of Vzz; Ru2's d orbitals hold 7.59 electrons, and dxy + dx²−y² − (dxz + dyz)/2 − dz² is −0.01, with z along the axis of Vzz; Ru3's d orbitals hold 7.60 electrons, and dxy + dx²−y² − (dxz + dyz)/2 − dz² is −0.01, with z along the axis of Vzz. These counts move charge from anions to cations, so they compare only between sites with like neighbours, and to about 0.03 electron. A positive imbalance makes Vzz more positive, but uneven p orbitals, which aren't counted, often outweigh it."]}, "run_times": {"this_property": ["r²SCAN single point with electric field gradients (12 atoms, 960 k-points): 19 s on 16 vCPUs (AMD EPYC).", "r²SCAN single point with electric field gradients (12 atoms, 432 k-points): 32 s on 4 vCPUs (AMD EPYC).", "r²SCAN single point (12 atoms, 432 k-points): 44 s on 4 vCPUs (AMD EPYC).", "Together these used 10 vCPU-minutes."]}}